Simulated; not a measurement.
{"formula": "AgGaIBr3", "space_group": "P1", "property": "effective masses", "method": {"name": "r²SCAN+rVV10 without spin–orbit coupling or phonons, as the bare bands' conductivity masses, averaged over each edge's carriers at 300 K", "program": "The DFT code and BoltzTraP2 26.3.1", "known_error": "In our tests against HSE06 with spin–orbit coupling, r²SCAN's mean masses were 8% off for the electrons of 12 semiconductors and 13% off for the holes of nine, which were mostly too light."}, "notes": ["A carrier's mass is the harmonic mean over directions.", "The distance to the next band is the least at one k-point, among the states within 0.1 eV of the edge.", "Spin–orbit coupling on its heavy atoms can change the masses markedly.", "Coordinates of k are in the reciprocal axes of the conventional cell.", "The remaining notes are on the crystal's structure and ground state.", "r²SCAN+rVV10 puts Cu's and Ag's filled d levels too high, so such a compound's gap is typically 1 to 2 eV too narrow, and can close.", "With spin–orbit coupling a gap in r²SCAN+rVV10 is usually too narrow, so it needn't be nearer the real one than the gap without."], "values": {"electron_mass_mₑ": 0.43, "electron_masses_by_direction_mₑ": {"at 10° from [110]": 0.38, "at 14° from [101]": 0.45, "at 18° from [1−1−1]": 0.47}, "electron_density_of_states_mass_mₑ": 0.41, "effective_density_of_conduction_states_at_300_K_per_cm3": 6.7e+18, "conduction_bottom_at": "Γ", "distance_to_the_next_conduction_band_eV": 1.52, "hole_mass_mₑ": 1.9, "hole_masses_by_direction_mₑ": {"at 11° from [1−10]": 1.0, "at 19° from [111]": 2.6, "at 8° from [11−1]": 6.2}, "hole_density_of_states_mass_mₑ": 4.7, "effective_density_of_valence_states_at_300_K_per_cm3": 2.6e+20, "valence_top_at": "zone-boundary point k = (0.5, 0.5, −0.5)", "distance_to_the_next_valence_band_eV": 0.04}, "structure": {"cell": {"a": 6.004, "b": 5.987, "c": 6.795, "alpha": 113.6, "beta": 114.41, "gamma": 91.96}, "sites": [["Ag", "1a", 0, 0, 0], ["Ga", "1a", 0.2577, 0.7558, 0.4979], ["I", "1a", 0.8548, 0.4097, 0.249], ["Br", "1a", 0.1723, 0.1188, 0.7347], ["Br", "1a", 0.3896, 0.852, 0.2535], ["Br", "1a", 0.5792, 0.6228, 0.7349]], "relaxed_in": "r²SCAN+rVV10", "starting_structure": "a calculated one from the Open Quantum Materials Database"}, "ground_state": {"method": "r²SCAN+rVV10", "program": "dft", "energy_above_hull_meV_per_atom": 1, "magnetic_order": "none"}, "notes_on_the_results": {"notes": ["The valence band comes within 0.02 eV of its top at Γ too."]}, "run_times": {"this_property": ["r²SCAN+rVV10 single point with band energies, 5 runs (6 atoms, 4×4×4 k-mesh): from 6 s (bands at 300 k-points) to 17 s (bands at 320 k-points) on 16 vCPUs, summing to 62 s.", "BoltzTraP2, band interpolation and Boltzmann transport (6 atoms, 4 bands, 684 irreducible k-points): 11 s on 4 vCPUs (Intel Xeon).", "Together these used 17 vCPU-minutes."]}}